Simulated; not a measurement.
{"formula": "Sc5VN6", "space_group": "C2/m", "property": "magnetic ground state among collinear orders", "method": {"name": "r²SCAN", "program": "dft", "known_error": "On metals of V to Ni other than oxides and halides in our tests, it told rightly whether a magnet has a net moment or is an antiferromagnet in 82 of 96, made strong magnets' net moments 14% too large on average, and gave moments to 13 of 22 that have no magnetic order. Its competing phases and elements may have used any of our builds. Put on one zero, their energies agreed within 0.13 meV per atom in nine of ten, but about one magnetic run in fifty ended in another state."}, "notes": ["The moments are spins alone, and a site's is that within a sphere whose radius is about 0.4 of its atom's shortest bond.", "Plain r²SCAN's moments in the antiferromagnetic metals that we tested were about right where the measured ones are large, but 1 to 2 μB too high where those are about 2 μB or less. Plain r²SCAN also gives moments, small or large, to many metals that have no magnetic order."], "caution": "Some of these results are doubtful; see the notes after them.", "values": {"magnetic_order": "antiferromagnetic", "kind_of_order_is_decided_in_this_method": true, "net_moment_μB_per_formula_unit": 0.0, "site_moments_μB": {"V": [1.27, -1.27]}, "list_of_orders": [{"order": "the ground state's order (spins opposed in all of the V–V pairs at 5.43 Å and none at 5.45 Å)", "energy_meV_per_magnetic_atom": -50}, {"order": "spins opposed in half of the V–V pairs at 5.43 Å and all at 5.45 Å", "energy_meV_per_magnetic_atom": -42}, {"order": "spins opposed in half of the V–V pairs at 5.43 Å and 3/4 at 5.45 Å", "energy_meV_per_magnetic_atom": -38}, {"order": "spins opposed in half of the V–V pairs at 5.43 Å and half at 5.45 Å", "energy_meV_per_magnetic_atom": -32}, {"order": "parallel spins", "energy_meV_per_magnetic_atom": 0}]}, "structure": {"cell": {"a": 5.45, "b": 9.379, "c": 5.448, "beta": 109.95}, "sites": [["Sc", "2a", 0, 0, 0], ["Sc", "4g", 0, 0.3351, 0], ["Sc", "4h", 0, 0.1659, 0.5], ["V", "2d", 0, 0.5, 0.5], ["N", "4i", 0.2526, 0, 0.7501], ["N", "8j", 0.2425, 0.338, 0.743]], "relaxed_in": "r²SCAN", "starting_structure": "a calculated one from the Alexandria database"}, "ground_state": {"method": "r²SCAN", "program": "dft", "energy_above_hull_meV_per_atom": 36}, "notes_on_the_results": {"notes": ["By their coarse meshes of k-points, the list's energies can be several meV off.", "Spins are opposed in all of the V–V pairs at 5.42 Å and in none at 5.45 Å. The spins form alternating (010) layers, 4.7 Å apart.", "This is the lowest state found from eight collinear starts. The list's distances and energies, per V, are from rougher runs with fewer k-points, on the structure relaxed from parallel spins. With the two compared states relaxed and with the full k-points, this state lies 48 meV per V below parallel spins. The list leaves out further states, from −31 up."]}}